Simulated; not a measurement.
{"formula": "Ca2V3O8", "space_group": "C2/m", "property": "surface energy and band edges", "of": {"face": "(1 0 0)", "termination": "Ca, with 4 O at 1.26 Å beneath it as cut"}, "method": {"name": "r²SCAN+U (U = 1 eV on V) on a slab, with HSE06 for the band edges that are marked so", "program": "dft", "known_error": "Magnets with a gap are untested, and on ten faces of other crystals ionisation energies were on average 0.8 eV too low in r²SCAN and 0.4 eV off in HSE06, and up to 1.7 and 1.1 too low. No slab in those tests had a U."}, "notes": ["The slab was started in the crystal's magnetic order, and no other was tried at the face.", "The moments are sizes, for each element's outermost atoms, however deep those lie. Each is within a sphere whose radius is about 0.4 of its atom's shortest bond, so a change in that bond at the face changes the value by that alone.", "The cut breaks 19.9 Ca–O (2.34 to 2.42 Å) bonds per nm², for the two new faces together.", "In the slab's middle, the orbitals that have a U started from the crystal's own filling. Near its faces they went on from a thinner slab's, which had started from that too. The free atoms were slightly shaken. The outer ions' other fillings weren't searched, and one may lie lower.", "The slab is bare and stoichiometric. A learned potential (PET-OMat) chose its cut and starting positions, from which r²SCAN+U relaxed it, with its middle held. A reconstruction may have been missed.", "The remaining notes are on the crystal's structure and ground state.", "r²SCAN+U can choose the wrong magnetic order, or give one to a crystal that really has none.", "A U can give moments to a compound with one d electron that really has none, as it does the metal SrVO₃, and VO₂, whose ions really pair."], "caution": "Some of these results are doubtful; see the notes after them.", "structure": {"cell": {"a": 11.136, "b": 6.189, "c": 4.872, "beta": 111.26}, "sites": [["Ca", "4i", 0.2758, 0, 0.8403], ["V", "2a", 0, 0, 0], ["V", "4h", 0, 0.2707, 0.5], ["O", "4i", 0.0996, 0, 0.3934], ["O", "4i", 0.3975, 0, 0.5455], ["O", "8j", 0.1039, 0.2183, 0.8866]], "relaxed_in": "r²SCAN+U (U = 1 eV on V)", "starting_structure": "a calculated one from the Materials Project", "slab": {"atoms": 39, "thickness_A": 15.6, "surface_cell": {"a": 4.87, "b": 6.19, "gamma": 90.0}}}, "values": {"surface_energy_J_per_m2": 1.1, "ionisation_energy_eV": 2.44, "electron_affinity_eV": 1.48, "ionisation_energy_hse06_eV": 3.46, "electron_affinity_hse06_eV": 1.01, "gap_at_face_eV": 0.96, "tensile_surface_stress_averaged_over_directions_N_per_m": -1.1, "outer_atoms_move_out_from_slab_middle_A": {"Ca": -0.45}, "moment_within_spheres_of_topmost_atoms_μB": {"V": 0.79}, "their_moment_within_spheres_in_the_crystal_μB": {"V": 0.8}}, "ground_state": {"method": "r²SCAN+U", "program": "dft", "energy_above_hull_meV_per_atom": 23, "magnetic_order": "ferromagnetic", "kind_of_order_is_decided_in_this_method": false}, "notes_on_the_results": {"notes": ["In HSE06 the crystal and the slab may have their open shells in different states, so its band edges are less sure.", "The remaining notes are on the crystal's structure and ground state.", "The magnetic order is undecided, since the lowest states are too close to rank with confidence.", "The gap depends on the order: in r²SCAN+U and on the same k-points, another state, with opposed spins and no net moment, has a gap that is 0.08 eV wider."]}, "run_times": {"this_property": ["The learned potential PET-OMat, first guess at the structure, which DFT may not use (13 atoms): 8 s on 4 vCPUs (Intel Xeon).", "The learned potential PET-OMat, screening and relaxations of candidate slabs, 3 runs (at most 96 atoms): from 72 s (1 face) to 6.0 min (15 faces) on 16 vCPUs (AMD EPYC), summing to 8.9 min.", "r²SCAN+U relaxation in a fixed cell, 9 runs (spin-polarised): from 38 s (13 atoms, 210 k-points, 5 steps) to 7.8 min (52 atoms, 12 k-points, cell with vacuum, 26 steps) on 16 vCPUs (AMD EPYC), summing to 22 min.", "r²SCAN+U single point, 12 runs (spin-polarised): from 14 s (13 atoms, 210 k-points) to 3.5 min (78 atoms, 20 k-points, cell with vacuum) on 16 vCPUs (AMD EPYC), summing to 11 min.", "r²SCAN+U single point with band energies, 3 runs (spin-polarised, cell with vacuum): from 2.4 min (39 atoms, 30 k-points, bands at 29 k-points) to 5.3 min (78 atoms, 20 k-points, bands at 20 k-points) on 16 vCPUs (AMD EPYC), summing to 11 min.", "r²SCAN+U single point with band energies, 2 runs (13 atoms, bands at 1 k-point, spin-polarised): 16 s (48 k-points) and 26 s (135 k-points) on 4 vCPUs (AMD EPYC).", "HSE06 single point with band energies (13 atoms, 48 k-points, bands at 4 k-points, spin-polarised): 27 s on 16 vCPUs (AMD EPYC).", "HSE06 single point, 3 runs (spin-polarised, cell with vacuum): from 31 min (26 atoms, 12 k-points) to 70 min (52 atoms, 9 k-points) on 16 vCPUs (AMD EPYC), summing to 2.2 h.", "Together these used 49 vCPU-hours.", "These runs were for 3 cuts of its faces together."]}}